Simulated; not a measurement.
{"material": "amorphous SiO₂/largely crystalline HfO₂ with an oxide layer of 75% Eu and 25% Rb", "family": "dipole layers between amorphous silica and largely crystalline hafnia", "design": {"dopant": "Rb", "codopant": "Eu", "share": 75}, "added_cations_1e14_per_cm2": {"Eu": 5.44, "Rb": 1.81}, "method": "Learned potentials made this structure. NEP89 quenched the two films, and PET-MAD relaxed them, and then, with every mass set to 25 u, melted the middle of the stack at 5000 K, held it at 3200 K for 4.5 ps, cooled it to 1400 K in 9 ps and then to 100 K, and relaxed it. r²SCAN in VASP at 420 eV (PAW, Γ point, dipole correction) then relaxed it for up to 12 steps, towards 0.12 eV/Å. Atoms tagged 0 stayed where the potentials put them, and those tagged 2 moved as one body. A threshold shift is the vacuum step of a blank, which is the same stack with a layer of HfO₂, less this stack's. The learned potential is poor for open 4f shells, so it melted Y in place of Eu, and only the DFT relaxation tells the two apart. There Eu is trivalent, with its 4f electrons held in the core, so their levels are left out of the gap. Our DFT code has no PAW file of Eu, Gd or Yb with 4f in the core, so VASP calculated these cells. The undoped ones are our DFT code's.", "check_against_measurements": "This method missed its check: for six elements, differences between mean shifts were 0.32 V off, where 0.25 was allowed and predicting no change gives 0.44. That supports a large change's direction, and not its size. The other quantities are unchecked. No measured shift was compared for Eu. No measured shift was compared for Rb.", "limits": "There is no silicon channel, gate metal or fixed charge, and the layer was put at the interface by hand. The potentials have no explicit long-range electrostatics. PET-MAD's energies favour large dipoles more than r²SCAN's do, so it probably exaggerates differences between layers. The slab's free faces can set its gap. The melt's height is fixed by an assumed volume for each oxide, which the added thickness mostly repeats.", "note": "This is one small glass. Its step scatters from glass to glass by 0.6 to 1.2 V, depending on the layer, so only the mean of many is a prediction. A state's shares are of its weight inside VASP's PAW spheres, and another division would give other shares.", "zero_of_the_shifts": "The blank only adds HfO₂ to HfO₂, which should shift nothing, yet its vacuum step lies 0.26 ± 0.05 V from that of the stack with no layer, for an unknown cause. So the zero of these shifts is unsure by about that much, and those from the blank were mostly more negative than the measured ones.", "threshold_shift_of_all_cells_V": {"mean": -0.809, "standard_error": 0.083, "cells": 127, "mean_from_the_stack_with_no_layer": -0.547}, "r2SCAN": {"vacuum_step_hafnia_less_silica_eV": -0.009, "slab_gap_eV": 3.481, "highest_filled_state_shares": {"O": 0.78, "Si": 0.0, "Hf": 0.05, "Eu": 0.17, "Rb": 0.0}, "lowest_empty_state_shares": {"O": 0.44, "Si": 0.22, "Hf": 0.02, "Eu": 0.31, "Rb": 0.01}, "threshold_shift_V": -1.583, "largest_force_left_eV_per_angstrom": 0.176, "dopants": {"Eu": {"effective_coordination_number": 4.52, "oxygen_bond_angstrom": 2.252, "share_of_its_oxygens_on_Si": 0.24, "share_of_its_oxygens_on_Hf": 0.65}, "Rb": {"effective_coordination_number": 5.56, "oxygen_bond_angstrom": 2.953, "share_of_its_oxygens_on_Si": 0.45, "share_of_its_oxygens_on_Hf": 0.45}}, "Si_O_Si_bridges": 46, "oxygens_on_one_Si": 4, "O_O_bonds": 0}, "structure_from_the_learned_potentials": {"cell_angstrom": [10.5, 10.5, 29.0], "elements": "O O O Si O Si O Si O O O Si Si O Si O Si O O Si O O O Si Si O O O Si Si O Si O Si O Si O Si O Si O O Si O Si O O O O Si O O O O O O O O O O Si O Si O Si O O O O O Si O O O O O Hf O Hf Hf Hf Hf O O O O Hf O O Hf O O Hf O O Hf O O Hf O O O Hf O O O O Hf O Hf Hf O O O Hf O Hf O Hf O Hf O O Hf O O O O O O O O O O Hf Hf O Hf O Hf O O Hf O O O O O Eu O O Eu Eu Rb O Eu O O O Eu Rb Eu", "tags": "000101100101110000010110110111000110101010011011010010101100001101010001111121112211212122222212221121112121221222111212111222212112112122122112111111111111111111", "positions_angstrom": [[5.747, 2.725, 7.576], [1.735, 3.892, 5.607], [0.318, 4.396, 7.754], [6.235, 3.102, 9.054], [6.294, 5.914, 7.436], [5.184, 4.106, 11.608], [1.114, 3.727, 10.292], [0.259, 4.372, 6.127], [9.318, 0.576, 5.346], [0.304, 4.806, 12.524], [5.131, 6.697, 5.34], [9.862, 8.718, 11.107], [0.552, 4.929, 9.296], [9.943, 2.38, 11.993], [8.843, 1.992, 6.006], [10.344, 5.91, 5.723], [7.461, 5.685, 8.538], [9.013, 8.357, 5.986], [1.593, 8.544, 7.71], [6.976, 8.088, 10.434], [6.5, 4.325, 5.385], [5.762, 8.884, 9.701], [10.054, 10.069, 12.028], [5.953, 2.95, 5.987], [1.685, 7.896, 9.188], [6.82, 7.884, 12.057], [3.918, 0.04, 8.573], [9.748, 5.452, 10.215], [9.718, 5.796, 11.822], [4.325, 8.957, 8.922], [9.634, 3.344, 5.516], [9.035, 6.769, 6.188], [1.346, 0.962, 8.378], [0.776, 3.343, 11.885], [7.84, 0.864, 11.96], [6.416, 5.857, 5.807], [0.545, 8.635, 10.042], [2.049, 9.017, 6.227], [6.654, 1.754, 9.831], [10.226, 0.905, 8.409], [7.119, 6.599, 9.818], [4.352, 7.884, 7.679], [3.193, 3.701, 6.336], [1.502, 6.272, 9.212], [6.856, 6.418, 12.776], [0.735, 9.336, 5.37], [3.11, 8.365, 9.855], [8.307, 5.613, 12.623], [9.304, 1.963, 7.575], [6.42, 1.488, 11.428], [8.743, 6.346, 7.76], [9.842, 10.011, 7.682], [3.814, 4.031, 12.368], [4.4, 3.028, 5.422], [10.032, 7.392, 12.056], [3.531, 5.275, 6.816], [5.132, 3.887, 9.971], [6.263, 2.965, 12.137], [7.236, 1.981, 5.671], [2.794, 10.474, 6.335], [9.833, 9.723, 6.082], [7.792, 6.409, 5.232], [9.373, 0.974, 11.466], [5.214, 0.527, 11.764], [3.943, 6.858, 6.443], [9.663, 0.944, 9.897], [7.516, 4.09, 8.855], [1.812, 2.527, 12.8], [2.828, 7.73, 5.629], [3.059, 2.506, 7.458], [2.815, 0.906, 7.687], [8.433, 8.811, 10.334], [9.148, 3.344, 16.141], [5.312, 8.92, 16.287], [4.55, 0.637, 17.803], [2.28, 5.638, 19.345], [0.417, 5.642, 23.337], [4.282, 5.881, 17.793], [9.216, 3.923, 18.221], [0.638, 1.575, 19.764], [2.168, 8.307, 22.233], [7.416, 5.643, 23.337], [3.84, 3.307, 18.133], [5.583, 0.357, 19.989], [7.418, 6.895, 21.754], [5.709, 8.11, 20.026], [9.166, 8.306, 22.235], [5.622, 2.912, 20.052], [7.415, 4.171, 21.95], [5.664, 3.056, 22.239], [0.416, 9.422, 21.95], [9.165, 4.495, 23.765], [7.418, 0.391, 23.343], [7.414, 1.645, 21.762], [2.368, 0.367, 19.67], [0.417, 0.39, 23.344], [5.671, 9.744, 23.765], [2.166, 4.493, 23.767], [2.366, 4.646, 17.394], [2.194, 2.805, 20.167], [7.419, 9.424, 21.946], [5.786, 5.584, 19.717], [7.511, 6.718, 19.536], [0.229, 2.5, 18.078], [5.661, 1.687, 23.716], [7.585, 0.064, 18.428], [2.165, 6.935, 23.705], [0.415, 6.562, 19.507], [5.666, 6.938, 23.707], [3.915, 5.643, 23.335], [5.662, 4.233, 18.209], [3.913, 4.17, 21.947], [9.164, 9.742, 23.768], [9.168, 1.685, 23.716], [1.848, 9.347, 18.494], [0.376, 7.945, 17.963], [5.697, 9.467, 18.39], [2.164, 1.683, 23.718], [9.106, 9.251, 18.003], [5.664, 4.497, 23.761], [3.958, 1.674, 19.514], [2.921, 9.646, 13.978], [5.581, 4.425, 16.016], [2.164, 3.053, 22.242], [0.416, 6.894, 21.752], [3.917, 6.896, 21.752], [2.169, 9.741, 23.763], [7.299, 2.919, 18.157], [9.169, 6.936, 23.709], [9.148, 8.009, 20.024], [2.036, 8.01, 20.138], [0.416, 1.643, 21.76], [0.381, 5.166, 17.812], [1.904, 3.132, 16.047], [9.164, 3.055, 22.241], [3.926, 6.858, 19.595], [3.913, 1.644, 21.76], [5.669, 8.307, 22.233], [9.162, 5.422, 19.71], [3.919, 0.39, 23.343], [3.921, 9.423, 21.949], [10.461, 10.323, 19.051], [7.215, 1.587, 19.678], [0.416, 4.17, 21.95], [7.382, 8.053, 17.989], [9.151, 2.572, 20.052], [7.621, 5.378, 17.613], [4.114, 1.627, 14.434], [7.611, 4.722, 15.538], [1.787, 10.409, 16.769], [2.911, 5.626, 15.632], [3.757, 10.491, 15.83], [3.32, 3.626, 14.448], [7.192, 10.46, 14.695], [3.728, 8.475, 18.312], [3.28, 0.701, 12.685], [5.794, 5.555, 11.965], [9.473, 10.156, 16.292], [6.597, 6.491, 14.362], [0.252, 1.608, 16.197], [0.814, 8.105, 14.902], [4.814, 6.75, 15.9]]}, "structure_after_r2SCAN": {"cell_angstrom": [10.5, 10.5, 29.0], "elements": "O O O Si O Si O Si O O O Si Si O Si O Si O O Si O O O Si Si O O O Si Si O Si O Si O Si O Si O Si O O Si O Si O O O O Si O O O O O O O O O O Si O Si O Si O O O O O Si O O O O O Hf O Hf Hf Hf Hf O O O O Hf O O Hf O O Hf O O Hf O O Hf O O O Hf O O O O Hf O Hf Hf O O O Hf O Hf O Hf O Hf O O Hf O O O O O O O O O O Hf Hf O Hf O Hf O O Hf O O O O O Eu O O Eu Eu Rb O Eu O O O Eu Rb Eu", "tags": "000101100101110000010110110111000110101010011011010010101100001101010001111121112211212122222212221121112121221222111212111222212112112122122112111111111111111111", "positions_angstrom": [[5.747, 2.725, 7.576], [1.735, 3.892, 5.607], [0.318, 4.396, 7.754], [6.226, 3.11, 9.05], [6.294, 5.914, 7.436], [5.004, 4.091, 11.52], [0.985, 3.725, 10.252], [0.259, 4.372, 6.127], [9.318, 0.576, 5.346], [0.16, 4.812, 12.471], [5.131, 6.697, 5.34], [9.815, 8.743, 11.095], [0.484, 4.958, 9.288], [9.717, 2.446, 11.934], [8.843, 1.992, 6.006], [10.344, 5.91, 5.723], [7.461, 5.685, 8.538], [9.013, 8.357, 5.986], [1.593, 8.544, 7.71], [6.945, 8.107, 10.387], [6.5, 4.325, 5.385], [5.766, 8.907, 9.631], [9.948, 10.097, 12.023], [5.953, 2.95, 5.987], [1.659, 7.914, 9.204], [6.694, 7.892, 11.988], [3.918, 0.04, 8.573], [9.655, 5.489, 10.156], [9.577, 5.805, 11.772], [4.314, 8.96, 8.915], [9.634, 3.344, 5.516], [9.035, 6.769, 6.188], [1.346, 0.962, 8.378], [0.605, 3.341, 11.831], [7.716, 0.844, 11.934], [6.416, 5.857, 5.807], [0.544, 8.685, 10.07], [2.049, 9.017, 6.227], [6.635, 1.767, 9.823], [10.226, 0.905, 8.409], [7.096, 6.611, 9.794], [4.352, 7.884, 7.679], [3.193, 3.701, 6.336], [1.444, 6.297, 9.219], [6.674, 6.408, 12.681], [0.735, 9.336, 5.37], [3.1, 8.368, 9.845], [8.141, 5.633, 12.517], [9.304, 1.963, 7.575], [6.292, 1.462, 11.398], [8.743, 6.346, 7.76], [9.842, 10.011, 7.682], [3.585, 4.035, 12.179], [4.4, 3.028, 5.422], [9.912, 7.396, 12.015], [3.531, 5.275, 6.816], [5.067, 3.876, 9.886], [6.053, 2.935, 12.11], [7.236, 1.981, 5.671], [2.794, 10.474, 6.335], [9.833, 9.723, 6.082], [7.792, 6.409, 5.232], [9.247, 0.991, 11.443], [5.113, 0.446, 11.618], [3.943, 6.858, 6.443], [9.664, 0.936, 9.894], [7.516, 4.09, 8.855], [1.615, 2.438, 12.659], [2.828, 7.73, 5.629], [3.059, 2.506, 7.458], [2.815, 0.906, 7.687], [8.399, 8.826, 10.294], [8.761, 3.202, 15.89], [5.011, 8.889, 16.054], [4.116, 0.504, 17.584], [1.826, 5.522, 19.081], [-0.038, 5.517, 23.013], [3.873, 5.673, 17.595], [8.79, 3.754, 17.943], [0.194, 1.403, 19.462], [1.713, 8.182, 21.908], [6.96, 5.518, 23.013], [3.404, 3.16, 17.885], [5.161, 0.236, 19.724], [6.962, 6.77, 21.429], [5.212, 7.988, 19.713], [8.711, 8.181, 21.911], [5.188, 2.78, 19.746], [6.959, 4.046, 21.625], [5.208, 2.93, 21.915], [-0.04, 9.296, 21.625], [8.709, 4.37, 23.44], [6.962, 0.266, 23.019], [6.959, 1.519, 21.437], [1.925, 0.226, 19.323], [-0.039, 0.265, 23.019], [5.216, 9.618, 23.44], [1.711, 4.368, 23.442], [1.922, 4.504, 17.172], [1.725, 2.66, 19.85], [6.964, 9.299, 21.622], [5.364, 5.44, 19.484], [7.063, 6.557, 19.258], [-0.205, 2.338, 17.789], [5.206, 1.562, 23.391], [7.171, -0.11, 18.198], [1.709, 6.81, 23.38], [-0.043, 6.416, 19.223], [5.211, 6.813, 23.383], [3.46, 5.518, 23.011], [5.223, 4.078, 18.002], [3.457, 4.044, 21.623], [8.709, 9.617, 23.443], [8.712, 1.56, 23.391], [1.406, 9.191, 18.177], [-0.066, 7.779, 17.68], [5.305, 9.362, 18.14], [1.708, 1.558, 23.394], [8.669, 9.071, 17.726], [5.208, 4.372, 23.437], [3.501, 1.538, 19.245], [2.659, 9.454, 13.644], [5.022, 4.232, 15.702], [1.709, 2.927, 21.918], [-0.04, 6.769, 21.428], [3.461, 6.77, 21.427], [1.713, 9.616, 23.438], [6.852, 2.757, 17.839], [8.713, 6.811, 23.385], [8.703, 7.864, 19.721], [1.618, 7.898, 19.818], [-0.039, 1.518, 21.436], [-0.061, 4.995, 17.573], [1.548, 2.992, 15.799], [8.709, 2.93, 21.916], [3.466, 6.742, 19.303], [3.458, 1.519, 21.436], [5.214, 8.182, 21.908], [8.698, 5.287, 19.394], [3.463, 0.265, 23.018], [3.465, 9.298, 21.624], [10.038, 10.161, 18.729], [6.777, 1.451, 19.377], [-0.039, 4.045, 21.626], [6.938, 7.883, 17.716], [8.703, 2.439, 19.733], [7.096, 5.2, 17.337], [3.878, 1.47, 14.143], [7.116, 4.46, 15.262], [1.355, 10.214, 16.444], [2.43, 5.586, 15.499], [3.395, 10.374, 15.571], [3.164, 3.537, 14.346], [6.884, 9.756, 14.253], [3.267, 8.25, 17.873], [3.035, 0.563, 12.372], [5.637, 5.541, 11.845], [9.025, 9.93, 16.011], [6.34, 6.476, 14.244], [-0.17, 1.458, 15.854], [0.531, 7.867, 14.758], [4.391, 6.727, 15.78]]}, "run_times": ["melt and quench of 2 cells with the learned potential PET-MAD, 64 runs (162 atoms): 2,958 to 5,435 s each on 4 vCPUs (AMD EPYC, Intel Xeon).", "r²SCAN relaxation in VASP, 127 runs (162 atoms): 1,085 to 6,194 s each on 16 vCPUs (AMD EPYC, Intel Xeon).", "HSE06 single point in VASP, 4 runs (162 atoms): 1,265 to 1,934 s each on 16 vCPUs (AMD EPYC, Intel Xeon)."]}